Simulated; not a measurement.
{"formula": "BaCaGa4O8", "space_group": "P-31m", "property": "Bader charges", "method": {"name": "r²SCAN, with Bader's analysis of the density", "program": "our DFT code", "known_error": "In our tests on over 100 crystals, our DFT code's and VASP's mean charges of an element differed by 0.01 e in the median, and by about 0.3 e at most, in perchlorates, where our DFT code's match a calculation with all the electrons."}, "notes": ["A Bader charge is not an oxidation state: in a salt it's usually smaller, and in an alloy it also counts how the atoms share the space.", "Our own script averages the atoms' charges, and gives any maximum of the density on a bond between two like atoms of a non-metal or metalloid to those atoms.", "The remaining notes are on the crystal's structure and ground state.", "The gap in r²SCAN is typically 20 to 30% too narrow, by our tests."], "values": {"mean_charges_e": {"Ba": 1.61, "Ca": 1.64, "Ga": 1.91, "O": -1.36}, "mean_basin_volumes_Å3": {"Ba": 23.3, "Ca": 11.9, "Ga": 8.7, "O": 15.2}}, "structure": {"cell": {"a": 5.346, "c": 7.74}, "sites": [["Ba", "1a", 0, 0, 0], ["Ca", "1b", 0, 0, 0.5], ["Ga", "4h", "1/3", "2/3", 0.2363], ["O", "2c", "1/3", "2/3", 0], ["O", "6k", 0.3378, 0, 0.3039]], "relaxed_in": "r²SCAN", "starting_structure": "a calculated one from the Open Quantum Materials Database"}, "ground_state": {"method": "r²SCAN", "program": "our DFT code", "energy_above_hull_meV_per_atom": 0, "magnetic_order": "none"}, "run_times": {"this_property": ["Our DFT code, r²SCAN single point with Bader charges (14 atoms, 245 k-points): 11 s on 4 vCPUs (AMD EPYC)."]}}